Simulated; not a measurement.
{"formula": "TiAu", "space_group": "Pmma", "property": "surface energy and work function", "of": {"face": "(1 0 1)", "terminations": ["Au, with Au at 0.50 Å beneath it as cut", "Ti, with Ti at 0.47 Å beneath it as cut"]}, "method": {"name": "r²SCAN on a slab", "program": "dft", "known_error": "In our r²SCAN tests on four faces of Fe and Ni, work functions were 0.25 to 1.0 eV too low, and Fe's mean surface energy matched measurement; other magnets' are untested."}, "notes": ["The slab was started in the crystal's magnetic order, and no other was tried at the face.", "The surface stress is rough: in our test on one face of a metal, it went from 0.8 to 1.9 N/m with the mesh and the thickness.", "The moments are sizes, for each element's outermost atoms, however deep those lie. Each is within a sphere whose radius is about 0.4 of its atom's shortest bond, so a change in that bond at the face changes the value by that alone.", "The cut breaks 39.9 Ti–Au (2.83 to 2.90 Å), 5.0 Au–Au (2.88 Å) and 5.0 Ti–Ti (2.91 Å) bonds per nm², for the two new faces together.", "The slab's two sides differ, so its energy and stress are their means, and any pair of numbers is in the order of the terminations.", "The slab is bare and stoichiometric. A learned potential (PET-OMat) chose its cut and starting positions, from which r²SCAN relaxed it, with its middle held. A reconstruction may have been missed, and no other thickness was tried.", "The values leave out spin–orbit coupling.", "The remaining notes are on the crystal's structure and ground state.", "r²SCAN can give a metal moments that are too large, or that the real one lacks, and can choose the wrong order."], "values": {"mean_surface_energy_J_per_m2": 1.87, "work_function_eV": [4.53, 3.78], "mean_tensile_surface_stress_averaged_over_directions_N_per_m": 0.8, "outer_atoms_move_out_from_slab_middle_A": [{"Au": -0.15}, {"Ti": -0.13}], "moment_within_spheres_of_topmost_atoms_μB": [{"Ti": 0.86}, {"Ti": 1.35}], "their_moment_within_spheres_in_the_crystal_μB": [{"Ti": 0.97}, {"Ti": 0.97}]}, "structure": {"cell": {"a": 4.604, "b": 2.975, "c": 4.924}, "sites": [["Ti", "2e", 0.25, 0, 0.1806], ["Au", "2f", 0.25, 0.5, 0.6762]], "relaxed_in": "r²SCAN", "starting_structure": "a calculated one from the Materials Project", "slab": {"atoms": 32, "thickness_A": 13.5, "surface_cell": {"a": 2.98, "b": 13.48, "gamma": 90.0}}}, "ground_state": {"method": "r²SCAN", "program": "dft", "energy_above_hull_meV_per_atom": 0, "magnetic_order": "antiferromagnetic"}, "notes_on_the_results": {"notes": ["Another cut of this face gives 1.95 J/m², as the mean of its two sides."]}, "run_times": {"this_property": ["The learned potential PET-OMat, first guess at the structure, which DFT may not use (8 atoms): 8 s on 4 vCPUs (Intel Xeon).", "The learned potential PET-OMat, screening and relaxations of candidate slabs, 3 runs (at most 96 atoms): from 21 s (1 face) to 1.9 min (12 faces) on 16 vCPUs, summing to 2.9 min.", "r²SCAN relaxation in a fixed cell, 4 runs (spin-polarised, cell with vacuum): from 2.2 min (24 atoms, 52 k-points, 4 steps) to 8.7 min (32 atoms, 39 k-points, 5 steps) on 16 vCPUs (AMD EPYC), summing to 20 min.", "r²SCAN single point, 7 runs (spin-polarised): from 19 s (8 atoms, 1,596 k-points) to 7.5 min (32 atoms, 95 k-points, cell with vacuum) on 16 vCPUs, summing to 19 min.", "Together these used 11 vCPU-hours.", "These runs were for 4 cuts of its faces together."]}}